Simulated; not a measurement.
{"formula": "La3Se4", "space_group": "I-43d", "property": "relaxed structure and ground state", "method": {"name": "HSEsol", "program": "dft", "in_general": "The crystal is relaxed with density functional theory in a plane-wave PAW code, using HSEsol, a hybrid of PBEsol with a quarter of exact exchange at short range, with spin. DFT starts from a learned potential's guess (PET-MAD or PET-OMat) where that lies near the starting structure, and from the starting structure too where the guess goes far. A few collinear magnetic orders are tried wherever a moment survives, and the relaxation keeps the starting symmetry unless such an order lowers it. All this is at 0 K, for perfectly ordered crystals, without zero-point energy, spin–orbit coupling, a Hubbard U or long-range dispersion forces. Here r²SCAN relaxes each crystal first and searches its magnetic orders. HSEsol then relaxes it again on a coarser k-mesh, and its energy is corrected to the usual mesh by the change that r²SCAN shows between the two. In HSE06, where we tested it, that leaves an error of about 2 meV per atom in an insulator, and up to 20 in a metal. Where both functionals give a crystal no moments and a gap of over 0.15 eV, and r²SCAN shows that the coarser mesh displaces its structure, that is corrected in the same way.", "caveats": ["HSEsol keeps HSE06's screening length, which HSE06's authors chose partly by its agreement with 13 solids' measured band gaps."]}, "notes": ["HSEsol began from r²SCAN's result, and ran on a coarser k-mesh. Its energy is corrected to the usual mesh by the change that r²SCAN shows between the two, which in a metal leaves it uncertain by 5 to 20 meV per atom."], "structure": {"cell": {"a": 8.966}, "sites": [["La", "12a", 0.375, 0, 0.25], ["Se", "16c", 0.0755, 0.0755, 0.0755]], "relaxed_in": "HSEsol", "starting_structure": "a measured one from the Crystallography Open Database", "before_relaxation": {"space_group": "I-43d", "cell": {"a": 9.06}, "sites": [["La", "12a", 0.375, 0, 0.25], ["Se", "16c", 0.075, 0.075, 0.075]]}}, "values": {"volume_Å3_per_atom": 25.74, "density_g_per_cm3": 6.75, "formation_energy_eV_per_atom": -2.282, "band_gap_eV": 0.0, "magnetic_order": "none"}, "measured": ["Measured at an unlisted temperature: a = 9.060 Å (Solid Compound of Transition Elements, Int. Conference Stuttgart 1979, page 114, 1973; COD 1537932). The relaxed volume is 3.1% smaller. In the measured cell, the relaxed fractional coordinates put every atom within 0.01 Å of its measured place."], "notes_on_the_results": {"notes": ["Relaxed La₃Se₄: space group I-43d, 14 atoms in the primitive cell, 25.74 Å³ per atom, 6.75 g/cm³", "Neighbours: La has 8 Se (4 at 3.03 and 4 at 3.18 Å). Se has 6 La (3 at 3.03 and 3 at 3.18 Å).", "Formation energy: −2.282 eV per atom, from double hcp La (space group P6_3/mmc) and trigonal Se (space group P3_121).", "Magnetism: no moments. No lower state with moments came from a search in r²SCAN. HSEsol wasn't started with opposed spins, with which it often opens a gap in a salt whose d levels are partly filled. So such a state may lie lower.", "r²SCAN had relaxed the crystal to 26.95 Å³ per atom.", "Band gap (HSEsol): none, so it is a metal."]}, "run_times": {"this_calculation": ["r²SCAN single point, 11 runs (14 atoms): from 11 s (108 k-points, light settings) to 61 s (5×5×5 k-mesh, spin-polarised, light settings) on 4 vCPUs, summing to 5.0 min.", "r²SCAN single point, 3 runs (spin-polarised, light settings): from 30 s (14 atoms, 5×5×5 k-mesh) to 2.5 min (28 atoms, 64 k-points) on 16 vCPUs, summing to 3.6 min.", "r²SCAN relaxation (14 atoms, 5×5×5 k-mesh, 4 steps): 10 s on 16 vCPUs (AMD EPYC).", "r²SCAN+U single point, 11 runs (14 atoms): from 10 s (5×5×5 k-mesh, light settings) to 51 s (5×5×5 k-mesh, spin-polarised, light settings) on 4 vCPUs, summing to 4.7 min.", "r²SCAN+U single point, 11 runs (spin-polarised): from 16 s (14 atoms, 256 k-points) to 2.2 min (28 atoms, 64 k-points, light settings) on 16 vCPUs, summing to 8.2 min.", "HSEsol relaxation (14 atoms, 32 k-points, 5 steps): 3.4 min on 16 vCPUs (AMD EPYC).", "Together these used 4.8 vCPU-hours."]}}